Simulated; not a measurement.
{"formula": "Sr2Pd5Sn4", "space_group": "Fmmm", "property": "plasma frequency and Fermi velocity", "method": {"name": "r²SCAN", "program": "The DFT code and BoltzTraP2 26.3.1", "known_error": "In our tests on 28 metals, its plasma frequencies missed the measured ones by 13% in the median and were mostly too high, most of all in the magnets Fe and FeSn, at 1.7 and 2.6 times the measured."}, "notes": ["BoltzTraP2 interpolated the bands from 965 irreducible k-points. The sums over the Fermi surface are at 300 K, without spin–orbit coupling. The plasma frequency is Drude's, unscreened. All electrons are taken to have one mean free path λ, which isn't calculated. Correlations that make electrons heavier are left out."], "values": {"plasma_frequency_eV": 3.39, "rms_fermi_velocity_1e5_m_per_s": 4.14, "resistivity_times_mean_free_path_1e-16_ohm_m2": 19.4, "lowest_plasma_frequency_eV": 2.88, "highest_plasma_frequency_eV": 3.96, "resistivity_times_mean_free_path_along_best_axis_1e-16_ohm_m2": 15.5, "resistivity_times_mean_free_path_along_worst_axis_1e-16_ohm_m2": 24.9}, "structure": {"cell": {"a": 6.087, "b": 10.514, "c": 15.952}, "sites": [["Sr", "8i", 0, 0, 0.3638], ["Pd", "4a", 0, 0, 0], ["Pd", "8e", 0.25, 0.25, 0], ["Pd", "8f", 0.25, 0.25, 0.25], ["Sn", "16m", 0, 0.1591, 0.128]], "relaxed_in": "r²SCAN", "starting_structure": "a calculated one from the Alexandria database"}, "ground_state": {"method": "r²SCAN", "program": "dft", "energy_above_hull_meV_per_atom": 69, "magnetic_order": "none"}, "notes_on_the_results": {"notes": ["The plasma frequency is 3.96 eV along c, 3.25 along b and 2.88 along a, with a root mean square of 3.39. On their own k-mesh, these sums have 0.60 states per eV and atom at the Fermi level.", "The resistivity times λ is 15.5 × 10⁻¹⁶ Ω m² along c, 20.0 along b and 24.9 along a, with a harmonic mean of 19.4."]}, "run_times": {"this_property": ["r²SCAN single point with band energies, 7 runs (11 atoms, 192 k-points): from 19 s (bands at 66 k-points) to 69 s (bands at 965 k-points) on 16 vCPUs, summing to 3.8 min.", "BoltzTraP2, band interpolation and Boltzmann transport, 4 runs (11 atoms, 5 bands): from 3 s (66 irreducible k-points) to 7 s (965 irreducible k-points) on 4 vCPUs (AMD EPYC), summing to 20 s.", "Together these used 61 vCPU-minutes."]}}